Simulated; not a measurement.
{"formula": "CaGaSn", "space_group": "P3m1", "property": "plasma frequency and Fermi velocity", "method": {"name": "r²SCAN", "program": "The DFT code and BoltzTraP2 26.3.1", "known_error": "In our tests on 28 metals, its plasma frequencies missed the measured ones by 13% in the median and were mostly too high, most of all in the magnets Fe and FeSn, at 1.7 and 2.6 times the measured."}, "notes": ["BoltzTraP2 interpolated the bands from 330 irreducible k-points. The sums over the Fermi surface are at 300 K, without spin–orbit coupling. The plasma frequency is Drude's, unscreened. All electrons are taken to have one mean free path λ, which isn't calculated. Correlations that make electrons heavier are left out."], "caution": "The crystal's structure or ground state is in some doubt; see the notes after the results.", "values": {"plasma_frequency_eV": 3.9, "rms_fermi_velocity_1e5_m_per_s": 6.67, "resistivity_times_mean_free_path_1e-16_ohm_m2": 22.5, "lowest_plasma_frequency_eV": 3.65, "highest_plasma_frequency_eV": 4.36, "resistivity_times_mean_free_path_along_best_axis_1e-16_ohm_m2": 17.6, "resistivity_times_mean_free_path_along_worst_axis_1e-16_ohm_m2": 26.2}, "structure": {"cell": {"a": 4.433, "c": 4.596}, "sites": [["Ca", "1a", 0, 0, 0], ["Ga", "1b", "1/3", "2/3", 0.3873], ["Sn", "1c", "2/3", "1/3", 0.5527]], "relaxed_in": "r²SCAN", "starting_structure": "a calculated one from the Alexandria database"}, "ground_state": {"method": "r²SCAN", "program": "dft", "energy_above_hull_meV_per_atom": 66, "magnetic_order": "none"}, "notes_on_the_results": {"notes": ["The plasma frequency is 3.65 eV in the ab plane and 4.36 along c, with a root mean square of 3.90. On their own k-mesh, these sums have 0.34 states per eV and atom at the Fermi level.", "The resistivity times λ is 26.2 × 10⁻¹⁶ Ω m² in the ab plane and 17.6 along c, with a harmonic mean of 22.5.", "The remaining notes are on the crystal's structure and ground state.", "The crystal lies 66 meV per atom above another structure of this formula, one from the Materials Project in space group P6_3/mmc."]}, "run_times": {"this_property": ["r²SCAN single point with band energies, 3 runs (3 atoms, 675 k-points): from 9 s (bands at 120 k-points) to 19 s (bands at 320 k-points) on 4 vCPUs, summing to 38 s.", "BoltzTraP2, band interpolation and Boltzmann transport, 2 runs (3 atoms, 3 bands): 6 s (330 irreducible k-points) and 7 s (120 irreducible k-points) on 4 vCPUs (Intel Xeon).", "Together these used 3.4 vCPU-minutes."]}}